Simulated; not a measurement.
{"formula": "NiFeTeO6", "space_group": "P4_2nm", "property": "effective masses", "method": {"name": "r²SCAN+U without spin–orbit coupling or phonons, as the bare bands' conductivity masses, averaged over each edge's carriers at 300 K", "program": "The DFT code and BoltzTraP2 26.3.1"}, "notes": ["A carrier's mass is the harmonic mean over directions.", "The distance to the next band is the least at one k-point, among the states within 0.1 eV of the edge.", "The moments are held in their order, which a real crystal may have lost at 300 K. Another order, even of nearly the same energy, can halve or double a heavy mass.", "Values are capped at 50 mₑ. A heavier mass is only rough, and the interpolation's noise can make it far too light.", "These masses can depend strongly on the U, and with the same U two codes differed by a quarter in one of our tests. Real carriers in such a crystal may hop as small polarons, which are left out.", "The remaining notes are on the crystal's structure and ground state.", "In our tests on oxides, the gap in r²SCAN with a U missed measured ones by 0.5 eV on average, and was about as often too wide as too narrow.", "r²SCAN+U can choose the wrong magnetic order, or give one to a crystal that really has none."], "caution": "Some of these results are doubtful; see the notes after them.", "structure": {"cell": {"a": 4.607, "c": 8.942}, "sites": [["Ni", "2a", 0, 0, 0], ["Fe", "2a", 0, 0, 0.3323], ["Te", "2a", 0, 0, 0.665], ["O", "4c", 0.1914, 0.1914, 0.5043], ["O", "4c", 0.1893, 0.1893, 0.8325], ["O", "4c", 0.1991, 0.1991, 0.1667]], "relaxed_in": "r²SCAN+U (U = 2.4 eV on Ni and 2.5 eV on Fe)", "starting_structure": "a calculated one from the Alexandria database"}, "values": {"electron_mass_mₑ": 4.3, "electron_masses_by_direction_mₑ": {"in the ab plane": 5.6, "along c": 3.0}, "electron_density_of_states_mass_mₑ": 7.6, "effective_density_of_conduction_states_at_300_K_per_cm3": 5.3e+20, "distance_to_the_next_conduction_band_of_its_spin_eV": 0.0, "hole_mass_mₑ": 1.9, "hole_masses_by_direction_mₑ": {"in the ab plane": 1.2, "along c": "over 50"}, "hole_density_of_states_mass_mₑ": 11, "effective_density_of_valence_states_at_300_K_per_cm3": 8.9e+20, "distance_to_the_next_valence_band_of_its_spin_eV": 0.0}, "ground_state": {"method": "r²SCAN+U", "program": "dft", "energy_above_hull_meV_per_atom": 49, "magnetic_order": "antiferromagnetic", "kind_of_order_is_decided_in_this_method": false}, "notes_on_the_results": {"notes": ["Holes: 1.24 mₑ in the ab plane and over 220 along c, with a harmonic mean of 1.85. Their density-of-states mass, with all bands and valleys, is 10.8 mₑ. Two bands of one spin meet at the edge.", "The gap of these bands, 0.29 eV, is well under HSE06's, 1.45, but HSE06 can overstate the gaps of such compounds, so either may be the nearer.", "The real crystal may be a metal, without these band edges.", "The magnetic cell is twice as large as the crystal's primitive cell. That folds the bands, so the next band can be the same one, brought from another wavevector.", "The remaining notes are on the crystal's structure and ground state.", "The ground state's band edges weren't searched for again with spin–orbit coupling, so its gap with that may be too wide."], "on_the_method": {"known_error": "We have no test on magnets or on bands as narrow as its electrons', whose masses depend strongly on the functional and the U, and whose real carriers often hop as small polarons."}}, "run_times": {"this_property": ["r²SCAN+U single point with band energies, 7 runs (36 atoms, 100 k-points, spin-polarised): from 31 s (bands at 2 k-points) to 6.2 min (bands at 320 k-points) on 16 vCPUs (AMD EPYC), summing to 22 min.", "BoltzTraP2, band interpolation and Boltzmann transport (36 atoms, 12 bands, 559 irreducible k-points): 15 s on 4 vCPUs (AMD EPYC).", "Together these used 5.8 vCPU-hours."]}}